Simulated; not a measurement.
{"formula": "Ag3Au3In", "space_group": "P6_3/m", "property": "relaxed structure and formation energy", "method": {"name": "r²SCAN", "program": "dft", "known_error": "On alloys and other crystals with few anions or none in our tests, it missed measured formation enthalpies by 0.05 eV per atom and volumes by 1.5% on average. Its competing phases and elements may have used any of our builds. Put on one zero, their energies agreed within 0.13 meV per atom in nine of ten, but about one magnetic run in fifty ended in another state."}, "notes": ["A learned potential took the relaxation's first steps, and DFT finished it. No distortion of lower symmetry was looked for, except any that an order of spins or orbitals brings, so the crystal may be unstable against one.", "The values with spin–orbit coupling rest on a further run, with no atom moved. All the others leave it out.", "The hull is built from a list of measured and predicted phases of these elements, in the same method. Most of those were relaxed by a learned potential and then loosely by DFT, which in a few left the potential's cell as it was.", "In our tests the cohesive energies of 22 transition metals missed by 0.4 eV per atom on average, and a compound carries its elements' errors in proportion.", "The states at the Fermi level are averaged over about 0.1 eV.", "The formation energy is relative to fcc Ag, fcc Au and tetragonal In.", "Our list of phases has no other structure of this formula, so none was compared."], "structure": {"cell": {"a": 7.729, "c": 4.845}, "sites": [["Ag", "6h", 0.4742, 0.0985, 0.25], ["Au", "6h", 0.0514, 0.81, 0.25], ["In", "2c", "1/3", "2/3", 0.25]], "relaxed_in": "r²SCAN", "before_relaxation": {"source": "a calculated one from the Alexandria database", "space_group": "P6_3/m", "cell": {"a": 7.815, "c": 4.891}, "sites": [["Ag", "6h", 0.474, 0.0977, 0.25], ["Au", "6h", 0.0509, 0.8103, 0.25], ["In", "2c", "1/3", "2/3", 0.25]]}}, "values": {"formation_energy_eV_per_atom": -0.084, "energy_above_hull_meV_per_atom": 46, "cohesive_energy_eV_per_atom": 3.12, "band_gap_eV": 0.0, "states_at_fermi_level_per_eV_per_atom": 0.25, "unenhanced_sommerfeld_coefficient_mJ_per_K2_per_mol_of_atoms": 0.59, "density_g_per_cm3": 13.64, "volume_Å3_per_atom": 17.9, "magnetic_order": "none", "formation_energy_with_spin_orbit_eV_per_atom": -0.082, "band_gap_with_spin_orbit_eV": 0.0, "states_at_fermi_level_with_spin_orbit_per_eV_per_atom": 0.26, "dimensions_of_bonding": 3, "is_polar": false, "nearest_neighbours_Å": {"Ag–Au": 2.89, "Au–In": 2.9}, "neighbours": {"Ag": "5 Au at 2.89 to 2.95 Å, 4 Ag (2 at 2.90 and 2 at 2.99 Å) and 3 In at 2.95 Å [anticuboctahedron]", "Au": "5 Ag at 2.89 to 2.95 Å, 1 In at 2.90 Å and 6 Au (2 at 2.95 and 4 at 2.96 Å) [anticuboctahedron]", "In": "3 Au at 2.90 Å and 9 Ag at 2.95 Å [anticuboctahedron]"}, "lowest_mixture_of_other_formulas": [{"formula": "Ag4Au3", "space_group": "Immm", "share_of_atoms": 0.6, "formation_energy_eV_per_atom": -0.074, "structure_is_from": "Alexandria"}, {"formula": "AuIn", "space_group": "Cmcm", "share_of_atoms": 0.286, "formation_energy_eV_per_atom": -0.28, "structure_is_from": "our own calculations"}, {"formula": "Ag3Au", "space_group": "Pm-3m", "share_of_atoms": 0.114, "formation_energy_eV_per_atom": -0.059, "structure_is_from": "the Materials Project"}], "energy_above_that_mixture_meV_per_atom": 46}, "notes_on_the_results": {"notes": ["The relaxed crystal is itself among the listed phases, one from Alexandria.", "No lower state came from starting with parallel spins."]}, "run_times": {"relaxation_and_ground_state": ["The learned potential PET-MAD, first guess at the structure, which DFT may not use (14 atoms): 13 s on 4 vCPUs (Intel Xeon).", "r²SCAN single point, 5 runs (14 atoms): from 12 s (200 k-points, light settings) to 39 s (200 k-points, spin-polarised, light settings) on 4 vCPUs (Intel Xeon), summing to 1.9 min.", "r²SCAN relaxation (14 atoms, 200 k-points, 5 steps): 16 s on 4 vCPUs (AMD EPYC 9R45).", "r²SCAN relaxation (14 atoms, 490 k-points, 4 steps): 19 s on 16 vCPUs (Intel Xeon).", "r²SCAN single point with band energies (14 atoms, 200 k-points, bands at 128 k-points): 61 s on 4 vCPUs (Intel Xeon Platinum 8488C).", "r²SCAN single point with density of states (14 atoms, 96 k-points, 768-point k-mesh for the density of states): 7 s on 16 vCPUs (AMD EPYC).", "r²SCAN+SOC single point with density of states (14 atoms, 96 k-points, 768-point k-mesh for the density of states): 4 s on one H100 GPU.", "Together these used 20 vCPU-minutes and 4 s of an H100."]}}